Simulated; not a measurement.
{"formula": "Hf2Co2Sn", "space_group": "Cmmm", "property": "magnetic ground state among collinear orders", "method": {"name": "r²SCAN", "program": "dft", "known_error": "On metals of V to Ni other than oxides and halides in our tests, it told rightly whether a magnet has a net moment or is an antiferromagnet in 82 of 96, made strong magnets' net moments 14% too large on average, and gave moments to 13 of 22 that have no magnetic order. Its competing phases and elements may have used any of our builds. Put on one zero, their energies agreed within 0.13 meV per atom in nine of ten, but about one magnetic run in fifty ended in another state."}, "notes": ["The moments are spins alone, and a site's is that within a sphere whose radius is about 0.4 of its atom's shortest bond.", "The values with spin–orbit coupling rest on a further run, with no atom moved and the spins started along c. All the others leave it out.", "r²SCAN puts the magnetic metals Cr, Fe and Co too low in energy beside many of their compounds, so one that has been made can seem unstable, most of all where that element is among its competing phases.", "Plain r²SCAN's moments in the antiferromagnetic metals that we tested were about right where the measured ones are large, but 1 to 2 μB too high where those are about 2 μB or less. Plain r²SCAN also gives moments, small or large, to many metals that have no magnetic order."], "caution": "Some of these results are doubtful; see the notes after them.", "values": {"magnetic_order": "antiferromagnetic", "kind_of_order_is_decided_in_this_method": true, "net_moment_μB_per_formula_unit": 0.0, "site_moments_μB": {"Hf": [0.07, -0.07], "Co": [0.96, -0.96]}, "with_spin_orbit": {"sizes_of_spin_moments_μB": {"Co": 0.95}}, "without_it_on_the_same_k_points": {"sizes_of_spin_moments_μB": {"Co": 0.96}}, "list_of_orders": [{"order": "the ground state's order (spins opposed in all of the Co–Co pairs at 2.57 Å and none at 5.08 Å)", "energy_meV_per_magnetic_atom": -30}, {"order": "spins opposed in all of the Co–Co pairs at 2.57 Å and all at 5.08 Å", "energy_meV_per_magnetic_atom": -17.9}, {"order": "spins opposed in half of the Co–Co pairs at 2.57 Å and none at 5.08 Å (0.8 μB on Co)", "energy_meV_per_magnetic_atom": -12.4}, {"order": "spins opposed in half of the Co–Co pairs at 2.57 Å and all at 5.08 Å (0.7 μB on Co)", "energy_meV_per_magnetic_atom": -6.5}, {"order": "parallel spins (0.6 μB on Co)", "energy_meV_per_magnetic_atom": 0}]}, "structure": {"cell": {"a": 4.063, "b": 13.343, "c": 3.202}, "sites": [["Hf", "4i", 0, 0.1499, 0], ["Co", "4j", 0, 0.3096, 0.5], ["Sn", "2c", 0.5, 0, 0.5]], "relaxed_in": "r²SCAN", "starting_structure": "a calculated one from the Alexandria database"}, "ground_state": {"method": "r²SCAN", "program": "dft", "energy_above_hull_meV_per_atom": 65}, "notes_on_the_results": {"notes": ["By their coarse meshes of k-points, the list's energies can be several meV off.", "Another structure of this formula, one built by analogy in space group P4/mbm, lies 31 meV per atom below the crystal.", "Spins are opposed in all of the Co–Co pairs at 2.58 Å and in none at 3.20 Å. The spins form alternating (100) layers, 2.0 Å apart.", "This is the lowest state found from 13 collinear starts. The list's distances and energies, per Co, are from rougher runs with fewer k-points, on the structure relaxed from parallel spins. With the two compared states relaxed and with the full k-points, this state lies 32 meV per Co below parallel spins. The list leaves out further states, from +3.6 up."]}}